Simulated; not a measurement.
{"material": "amorphous SiO₂/largely crystalline HfO₂ with an oxide layer of 50% Ta and 50% V", "family": "dipole layers between amorphous silica and largely crystalline hafnia", "design": {"dopant": "Ta", "codopant": "V", "share": 50}, "added_cations_1e14_per_cm2": {"Ta": 3.63, "V": 3.63}, "method": "Learned potentials made this structure. NEP89 quenched the two films, and PET-MAD relaxed them, and then, with every mass set to 25 u, melted the middle of the stack at 5000 K, held it at 3200 K for 4.5 ps, cooled it to 1400 K in 9 ps and then to 100 K, and relaxed it. r²SCAN at 500 eV (PAW, Γ point, dipole correction) then relaxed it for up to 12 steps, towards 0.12 eV/Å. Atoms tagged 0 stayed where the potentials put them, and those tagged 2 moved as one body. The undoped stacks' and crystalline oxides' values were calculated beforehand in the DFT code, with the same PAW files. A threshold shift is the vacuum step of a blank, which is the same stack with a layer of HfO₂, less this stack's.", "check_against_measurements": "This method missed its check: for six elements, differences between mean shifts were 0.32 V off, where 0.25 was allowed and predicting no change gives 0.44. That supports a large change's direction, and not its size. The other quantities are unchecked. No measured shift was compared for V.", "limits": "There is no silicon channel, gate metal or fixed charge, and the layer was put at the interface by hand. The potentials have no explicit long-range electrostatics. PET-MAD's energies favour large dipoles more than r²SCAN's do, so it probably exaggerates differences between layers. The slab's free faces can set its gap. The melt's height is fixed by an assumed volume for each oxide, which the added thickness mostly repeats.", "note": "This is one small glass. Its step scatters from glass to glass by 0.6 to 1.2 V, depending on the layer, so only the mean of many is a prediction. A state's shares are as the DFT code divides it among the atoms, and another division would give other shares.", "zero_of_the_shifts": "The blank only adds HfO₂ to HfO₂, which should shift nothing, yet its vacuum step lies 0.26 ± 0.05 V from that of the stack with no layer, for an unknown cause. So the zero of these shifts is unsure by about that much, and those from the blank were mostly more negative than the measured ones.", "threshold_shift_of_all_cells_V": {"mean": -0.324, "standard_error": 0.056, "cells": 124, "mean_from_the_stack_with_no_layer": -0.07}, "r2SCAN": {"vacuum_step_hafnia_less_silica_eV": -1.179, "slab_gap_eV": 2.439, "highest_filled_state_shares": {"O": 0.94, "Si": 0.0, "Hf": 0.06, "V": 0.0, "Ta": 0.01}, "lowest_empty_state_shares": {"O": 0.25, "Si": 0.01, "Hf": 0.01, "V": 0.72, "Ta": 0.0}, "threshold_shift_V": -0.726, "largest_force_left_eV_per_angstrom": 0.085, "dopants": {"Ta": {"effective_coordination_number": 4.65, "oxygen_bond_angstrom": 1.908, "share_of_its_oxygens_on_Si": 0.06, "share_of_its_oxygens_on_Hf": 0.83}, "V": {"effective_coordination_number": 3.8, "oxygen_bond_angstrom": 1.703, "share_of_its_oxygens_on_Si": 0.33, "share_of_its_oxygens_on_Hf": 0.47}}, "Si_O_Si_bridges": 45, "oxygens_on_one_Si": 6, "O_O_bonds": 0}, "structure_from_the_learned_potentials": {"cell_angstrom": [10.5, 10.5, 30.0], "elements": "O O O O O Si O Si O O O O Si O Si O Si O Si O O O O Si O Si Si Si O Si O O O Si O Si Si O Si Si O O Si O O Si O Si O O O O O O O Si Si O O O O Si O O O O O O Si O O Si O Hf O O O O Hf Hf O O Hf O O Hf O O Hf O Hf O O O O O Hf O Hf O O O O O O O Hf O O O Hf Hf Hf O O Hf O Hf Hf O O O Hf Hf Hf O O O O O O Hf Hf Hf O O Hf O O O O O O Hf V O O O O O O O O O V O V O O O O Ta O Ta Ta O O O O Ta O V", "tags": "0001011101010110011000000001011011100000001011011100110001011111101111011222212112112211212122221211222212212112211212122211112221121112111112121111111111111111111111111111", "positions_angstrom": [[1.98, 3.914, 7.963], [7.871, 2.614, 8.081], [5.545, 5.747, 6.585], [5.025, 8.291, 10.507], [4.013, 0.08, 6.004], [2.283, 0.786, 11.755], [3.162, 4.162, 10.455], [0.24, 5.669, 12.995], [9.98, 6.447, 5.203], [8.15, 2.501, 12.886], [4.756, 4.007, 8.352], [5.622, 1.767, 13.286], [0.583, 4.335, 8.692], [7.161, 9.61, 9.726], [4.065, 7.623, 11.638], [0.914, 9.46, 8.942], [7.845, 2.907, 6.466], [9.724, 4.522, 12.528], [1.962, 0.083, 9.517], [8.814, 4.104, 5.944], [8.344, 1.584, 5.63], [6.611, 7.559, 8.262], [1.002, 4.284, 5.549], [5.262, 9.753, 6.621], [1.362, 9.98, 6.428], [8.335, 0.04, 6.152], [10.143, 5.045, 6.043], [8.096, 10.377, 10.766], [5.351, 8.254, 5.997], [5.658, 5.294, 12.172], [1.66, 0.159, 13.102], [2.798, 0.661, 8.256], [7.781, 7.436, 11.841], [7.162, 1.292, 13.279], [3.21, 1.963, 12.313], [9.176, 7.733, 5.841], [5.084, 4.227, 6.783], [10.095, 8.07, 7.138], [2.203, 3.553, 6.375], [0.196, 9.522, 7.493], [6.27, 3.27, 6.215], [4.989, 9.603, 8.208], [4.672, 2.607, 12.295], [9.394, 0.018, 7.408], [8.725, 1.185, 10.113], [4.689, 3.984, 9.936], [2.123, 1.965, 6.07], [2.192, 5.346, 10.958], [7.257, 0.168, 12.12], [5.576, 5.199, 10.539], [6.756, 10.362, 6.492], [8.835, 9.25, 5.224], [2.969, 6.754, 10.798], [3.211, 8.424, 12.793], [10.26, 2.956, 8.865], [2.582, 0.539, 6.657], [6.294, 7.138, 6.714], [2.963, 10.13, 10.75], [7.734, 7.048, 6.033], [8.664, 8.742, 14.051], [8.278, 3.702, 10.505], [8.312, 3.913, 12.117], [7.161, 4.93, 12.624], [1.717, 5.224, 12.511], [1.269, 1.217, 10.526], [10.331, 5.324, 7.646], [5.19, 2.626, 10.723], [0.868, 5.189, 10.031], [8.776, 2.613, 9.407], [4.681, 4.147, 12.806], [3.7, 4.014, 5.966], [5.918, 8.715, 9.225], [5.226, 10.006, 21.038], [1.845, 7.334, 23.27], [5.343, 0.651, 24.797], [0.095, 0.965, 22.971], [5.342, 3.458, 24.735], [3.737, 4.267, 18.826], [8.846, 2.084, 23.264], [6.929, 8.702, 20.672], [1.801, 2.49, 21.072], [1.843, 0.652, 24.792], [1.496, 6.318, 18.388], [3.635, 1.697, 19.457], [5.346, 8.711, 24.743], [5.346, 7.335, 23.274], [3.141, 7.464, 18.96], [6.976, 7.856, 18.82], [3.596, 10.0, 24.369], [6.585, 8.81, 15.929], [0.097, 10.002, 24.367], [10.283, 5.294, 17.544], [3.594, 0.966, 22.977], [8.845, 5.899, 24.794], [5.34, 5.898, 24.797], [7.099, 8.743, 22.792], [0.022, 3.856, 20.686], [0.095, 6.218, 22.975], [8.701, 1.414, 19.319], [5.466, 2.226, 21.033], [1.843, 5.898, 24.79], [3.594, 6.218, 22.974], [1.841, 3.458, 24.73], [7.094, 6.219, 22.982], [5.312, 4.789, 20.877], [3.588, 3.488, 22.78], [0.092, 4.747, 24.359], [1.828, 7.681, 16.762], [0.094, 8.738, 22.789], [8.845, 8.069, 21.09], [3.844, 3.466, 20.672], [3.591, 4.748, 24.361], [5.344, 2.084, 23.268], [8.896, 5.006, 20.773], [7.293, 0.067, 19.797], [7.096, 10.001, 24.373], [0.24, 7.942, 18.729], [1.844, 2.083, 23.261], [3.542, 8.625, 17.26], [1.848, 8.709, 24.738], [8.843, 3.46, 24.733], [0.09, 3.489, 22.776], [0.501, 9.198, 16.903], [3.618, 8.604, 20.629], [0.222, 8.766, 20.604], [8.862, 2.343, 21.121], [7.093, 3.492, 22.782], [7.095, 0.969, 22.983], [8.846, 8.71, 24.746], [10.435, 7.108, 12.286], [4.772, 3.464, 16.463], [7.093, 4.749, 24.366], [7.141, 4.091, 20.82], [1.683, 1.054, 19.42], [1.81, 7.594, 21.195], [8.85, 0.652, 24.794], [6.717, 3.241, 17.201], [4.853, 7.231, 16.762], [5.978, 1.398, 17.87], [7.544, 0.689, 14.739], [4.456, 9.678, 18.767], [3.603, 8.742, 22.787], [7.914, 4.049, 15.817], [8.846, 7.338, 23.275], [2.303, 9.3, 14.048], [10.448, 3.475, 15.481], [0.903, 8.764, 14.752], [0.082, 2.517, 19.008], [9.372, 9.489, 11.274], [5.059, 6.723, 12.58], [5.335, 7.518, 21.152], [3.327, 9.61, 15.35], [10.497, 5.953, 14.56], [2.434, 5.125, 16.816], [9.053, 8.18, 12.396], [2.031, 2.479, 17.404], [7.934, 9.568, 15.404], [7.378, 3.092, 19.139], [8.745, 1.97, 17.327], [6.529, 5.196, 17.825], [1.961, 10.123, 17.899], [6.632, 6.956, 17.264], [2.052, 10.044, 20.656], [5.329, 0.746, 19.505], [9.402, 5.214, 15.934], [10.221, 0.041, 19.62], [0.374, 0.644, 16.094], [1.36, 5.081, 19.968], [8.227, 6.716, 16.189], [0.105, 2.276, 16.824], [8.958, 9.498, 16.748], [3.288, 3.778, 17.285]]}, "structure_after_r2SCAN": {"cell_angstrom": [10.5, 10.5, 30.0], "elements": "O O O O O Si O Si O O O O Si O Si O Si O Si O O O O Si O Si Si Si O Si O O O Si O Si Si O Si Si O O Si O O Si O Si O O O O O O O Si Si O O O O Si O O O O O O Si O O Si O Hf O O O O Hf Hf O O Hf O O Hf O O Hf O Hf O O O O O Hf O Hf O O O O O O O Hf O O O Hf Hf Hf O O Hf O Hf Hf O O O Hf Hf Hf O O O O O O Hf Hf Hf O O Hf O O O O O O Hf V O O O O O O O O O V O V O O O O Ta O Ta Ta O O O O Ta O V", "tags": "0001011101010110011000000001011011100000001011011100110001011111101111011222212112112211212122221211222212212112211212122211112221121112111112121111111111111111111111111111", "positions_angstrom": [[1.98, 3.914, 7.963], [7.871, 2.614, 8.081], [5.545, 5.747, 6.585], [5.119, 8.242, 10.507], [4.013, 0.08, 6.004], [2.358, 0.694, 11.767], [3.249, 4.024, 10.456], [0.359, 5.443, 12.939], [9.98, 6.447, 5.203], [8.18, 2.334, 12.914], [4.756, 4.007, 8.352], [5.703, 1.48, 13.21], [0.583, 4.335, 8.692], [7.203, 9.613, 9.652], [4.203, 7.466, 11.588], [0.914, 9.46, 8.942], [7.845, 2.907, 6.466], [9.884, 4.227, 12.536], [1.981, 0.063, 9.524], [8.814, 4.104, 5.944], [8.344, 1.584, 5.63], [6.611, 7.559, 8.262], [1.002, 4.284, 5.549], [5.262, 9.753, 6.621], [1.362, 9.98, 6.428], [8.335, 0.04, 6.152], [10.143, 5.045, 6.043], [8.223, 10.264, 10.687], [5.351, 8.254, 5.997], [5.824, 5.136, 12.171], [1.795, 0.002, 13.11], [2.798, 0.661, 8.256], [7.798, 7.296, 11.598], [7.263, 1.058, 13.265], [3.296, 1.866, 12.319], [9.176, 7.733, 5.841], [5.084, 4.227, 6.783], [10.095, 8.07, 7.138], [2.203, 3.553, 6.375], [0.196, 9.522, 7.493], [6.27, 3.27, 6.215], [4.989, 9.603, 8.208], [4.796, 2.42, 12.266], [9.394, 0.018, 7.408], [8.831, 1.091, 10.053], [4.771, 3.853, 9.93], [2.123, 1.965, 6.07], [2.304, 5.238, 10.906], [7.442, -0.02, 12.082], [5.712, 5.02, 10.545], [6.756, 10.362, 6.492], [8.835, 9.25, 5.224], [3.124, 6.614, 10.716], [3.331, 8.28, 12.7], [10.26, 2.956, 8.865], [2.582, 0.539, 6.657], [6.294, 7.138, 6.714], [3.025, 10.086, 10.706], [7.734, 7.048, 6.033], [8.72, 8.459, 13.884], [8.299, 3.569, 10.543], [8.414, 3.733, 12.151], [7.339, 4.842, 12.648], [1.856, 5.102, 12.456], [1.301, 1.16, 10.582], [10.331, 5.324, 7.646], [5.26, 2.465, 10.673], [0.942, 5.155, 10.025], [8.797, 2.544, 9.395], [4.905, 3.944, 12.812], [3.7, 4.014, 5.966], [5.945, 8.72, 9.208], [5.636, 9.522, 20.904], [2.268, 6.865, 23.148], [5.766, 0.182, 24.676], [0.518, 0.495, 22.849], [5.765, 2.989, 24.614], [4.025, 3.817, 18.73], [9.269, 1.615, 23.143], [7.351, 8.222, 20.545], [2.211, 2.036, 20.942], [2.266, 0.182, 24.671], [1.862, 5.865, 18.23], [4.053, 1.235, 19.324], [5.769, 8.242, 24.622], [5.769, 6.866, 23.152], [3.495, 7.016, 18.795], [7.32, 7.379, 18.705], [4.019, 9.531, 24.247], [6.845, 8.494, 15.952], [0.52, 9.533, 24.245], [10.584, 4.901, 17.445], [4.017, 0.496, 22.856], [9.268, 5.43, 24.673], [5.763, 5.428, 24.675], [7.522, 8.274, 22.67], [0.416, 3.383, 20.566], [0.518, 5.748, 22.853], [9.086, 0.937, 19.186], [5.896, 1.741, 20.902], [2.266, 5.429, 24.669], [4.017, 5.749, 22.853], [2.264, 2.989, 24.608], [7.517, 5.75, 22.86], [5.73, 4.297, 20.724], [4.011, 3.019, 22.658], [0.515, 4.278, 24.238], [2.163, 7.269, 16.605], [0.517, 8.269, 22.667], [9.267, 7.602, 20.969], [4.273, 2.983, 20.556], [4.014, 4.279, 24.239], [5.766, 1.615, 23.146], [9.29, 4.522, 20.668], [7.707, -0.416, 19.692], [7.519, 9.532, 24.251], [0.621, 7.492, 18.613], [2.266, 1.614, 23.14], [3.89, 8.19, 17.101], [2.271, 8.24, 24.617], [9.266, 2.991, 24.612], [0.513, 3.02, 22.655], [0.834, 8.769, 16.844], [4.025, 8.113, 20.489], [0.639, 8.305, 20.487], [9.262, 1.863, 20.992], [7.516, 3.023, 22.66], [7.518, 0.5, 22.862], [9.269, 8.241, 24.625], [10.412, 6.828, 12.207], [5.12, 2.965, 16.378], [7.516, 4.28, 24.244], [7.557, 3.586, 20.694], [2.093, 0.592, 19.299], [2.23, 7.128, 21.065], [9.272, 0.183, 24.673], [7.071, 2.76, 17.083], [5.168, 6.755, 16.589], [6.415, 0.892, 17.756], [7.659, 0.404, 14.702], [4.838, 9.2, 18.622], [4.026, 8.273, 22.666], [8.24, 3.581, 15.705], [9.269, 6.868, 23.153], [2.469, 9.105, 13.99], [10.792, 3.081, 15.389], [1.129, 8.405, 14.644], [0.466, 2.054, 18.874], [9.47, 9.295, 11.117], [5.176, 6.559, 12.54], [5.744, 7.049, 21.027], [3.558, 9.29, 15.264], [10.738, 5.663, 14.522], [2.778, 4.671, 16.669], [9.087, 7.966, 12.21], [2.426, 2.012, 17.3], [8.136, 9.265, 15.325], [7.798, 2.626, 18.992], [9.145, 1.488, 17.195], [6.828, 4.708, 17.725], [2.344, 9.659, 17.8], [6.924, 6.464, 17.164], [2.468, 9.583, 20.527], [5.722, 0.246, 19.377], [9.708, 4.775, 15.843], [10.629, -0.431, 19.468], [0.78, 0.221, 16.0], [1.67, 4.655, 19.814], [8.464, 6.254, 16.053], [0.486, 1.853, 16.714], [9.3, 9.1, 16.544], [3.635, 3.33, 17.17]]}, "run_times": ["melt and quench of 2 cells with the learned potential PET-MAD, 64 runs (172 atoms): 1,992 to 7,139 s each on 4 vCPUs (AMD EPYC, Intel Xeon).", "r²SCAN relaxation, 128 runs (172 atoms): 123 to 1,000 s each on 16 vCPUs (AMD EPYC, Intel Xeon).", "HSE06 single point, 4 runs (172 atoms): 624 to 1,039 s each on 16 vCPUs (AMD EPYC, Intel Xeon)."]}